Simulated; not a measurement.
{"formula": "MoTe2", "space_group": "P6_3/mmc", "property": "a dopant's or impurity's charge states, levels and formation energy", "of": {"defect": "Rh on Mo's site"}, "series": ["Guests on Mo's site in MoTe2 (P6_3/mmc)", "Rh on Mo's site in different crystals"], "results": {"r²SCAN+rVV10": {"method": {"name": "r²SCAN+rVV10 supercell at one k-point, searched from several starting structures in PBEsol, corrected for its size, and set against HSE06's band edges, with the energies of the states that are stable or nearly so from a larger supercell of 114 atoms at four k-points", "program": "VASP 6.6.1 for the supercells and the alignment of the band edges, and our DFT code for the host's permittivities, gap in HSE06 and competing phases, with our own scripts for the search, the relaxations and the size correction", "known_error": "As it's run here, against 33 measured levels of 4d and 5d metals on a site (21 in Si or Ge), this method was 0.18 eV off on average, or 14% of the gap (35% at worst), and mostly too high, where guessing mid-gap is 26% off. Any that it didn't find in the gap (5) count as at its edge. That passed our mark. The tests of the method as it's run here weren't blind: the calculation, and our rules for which values count, were refined after results on those cases had been seen, though nothing was fitted to them. Formation energies were checked only for 8 interstitial 3d metals in Si, and were 0.43 eV (16%) from measured ones on average, and mostly too low.", "formation_energies": "They are VASP's, all lowered by 0.01 eV, which is our DFT code's difference from it on single points at a charge of 0, each with its own elements. That is because VASP's PAW files here are lighter."}, "values": {"host_band_gap_in_HSE06_eV": 1.19, "stable_charges": [2, 1, 0, -1], "transition_levels": [{"charges": "+2/+1", "above_valence_band_eV": 0.29, "below_conduction_band_eV": 0.9}, {"charges": "+1/0", "above_valence_band_eV": 0.53, "below_conduction_band_eV": 0.66}, {"charges": "0/-1", "above_valence_band_eV": 0.9, "below_conduction_band_eV": 0.29}], "formation_energy_with_fermi_level_at_valence_band_top_eV": {"+2": 0.94, "+1": 1.23, "0": 1.76, "-1": 2.66, "-2": 3.88, "-3": 5.55}, "formation_energy_with_fermi_level_in_mid_gap_eV": 1.76, "growth_for_these_energies": {"favours_the_defect": "most", "chemical_potentials_from_elements_at_0_K_eV": {"Rh": -0.72, "Mo": -0.2}, "in_equilibrium_with": ["solid RhTe₂ (structure by analogy)"]}, "unpaired_electrons": {"+2": 1, "+1": null, "0": null, "-1": null}, "capture_of_a_carrier": {"check_of_the_relaxation_energy": {"method": "r²SCAN+rVV10 in VASP, on its own structures, corrected for each cell's size", "in_the_first_supercell_at_one_k_point_eV": 0.07, "in_114_atoms_with_four_k_points_eV": 0.08}, "charge_before": 1, "captures": "electron", "zero_phonon_line_eV": 0.66, "relaxation_energy_eV": 0.07, "mean_phonon_energy_meV": null, "huang_rhys_factor": null, "classical_barrier_to_nonradiative_capture_eV": null, "emission_peak_if_radiative_eV": 0.59, "emission_width_at_300_K_eV": 0.14}}, "bader_charges": {"method": "Bader's partition of r²SCAN+rVV10's density in our DFT code, on VASP's structures and spins, in units of e. They are usually much smaller than formal charges.", "by_the_cell's_charge": {"+2": {"guest": -0.25, "atom_that_it_replaces": 0.68, "nearest_neighbours": [{"element": "Te", "count": 6, "mean_charge": -0.1, "in_the_perfect_crystal": -0.34}]}, "+1": {"guest": -0.26, "atom_that_it_replaces": 0.68, "nearest_neighbours": [{"element": "Te", "count": 6, "in_the_perfect_crystal": -0.34}]}, "0": {"guest": -0.26, "atom_that_it_replaces": 0.68, "nearest_neighbours": [{"element": "Te", "count": 6, "mean_charge": -0.17, "in_the_perfect_crystal": -0.34}]}, "−1": {"guest": -0.25, "atom_that_it_replaces": 0.68, "nearest_neighbours": [{"element": "Te", "count": 6, "in_the_perfect_crystal": -0.34}]}}}, "second_code": {"method": "Our DFT code repeated the stable states in r²SCAN+rVV10 as single points on VASP's structures and spins, with its own PAW files and its own energies of the elements. It then searched each for a lower electronic state, with the spin free and the atoms held. The structures, the band edges, any change in a larger supercell and any hydrogen-like estimate are taken from the first calculation, so those aren't checked.", "levels_above_valence_band": {"(+2/+1)": {"VASP_eV": 0.29, "dft_eV": 0.3, "difference_as_percent_of_the_gap": 0.9}, "(+1/0)": {"VASP_eV": 0.53, "dft_eV": 0.53, "difference_as_percent_of_the_gap": 0.2}, "(0/−1)": {"VASP_eV": 0.9, "dft_eV": 0.9, "difference_as_percent_of_the_gap": -0.3}}, "formation_energy_from_the_elements_in_mid_gap": {"VASP_eV": 1.24, "dft_eV": 1.24, "difference_as_percent": -0.3}, "search_by_charge": {"+2": "It found no state more than 0.05 eV lower.", "+1": "It found no state more than 0.05 eV lower.", "0": "It found no state more than 0.05 eV lower.", "−1": "It found no state more than 0.05 eV lower."}}, "g0w0": {"method": "Our DFT code ran G₀W₀ from r²SCAN, without spin–orbit coupling, on the host's own cell, with a k-mesh of 5×5×2, and on the defect's closed shells, with the supercell's 54 sites and one k-point. A closed shell's quasiparticle gives the level with the atoms held, and our own code corrects that for the cell's size, taking its charge as a point. It also adds the change that treating the layers as dielectric slabs makes to r²SCAN+rVV10's level in that cell. VASP's energy of the relaxation that follows is added where an electron leaves, and subtracted where one arrives. A level that takes several electrons at once is the mean of its steps. These levels weren't converged in the cell's size or checked against measurements, and a d or f level can depend strongly on the functional from which G₀W₀ starts.", "host's_gap_eV": 1.09, "levels": {"(+2/+1)": {"r²SCAN+rVV10's_level_as_percent_of_HSE06's_gap": 24, "G₀W₀'s_level_above_its_valence_band_eV": 0.09, "as_percent_of_its_gap": 8, "steps": [{"from_charge": 1, "to_charge": 2, "G₀W₀'s_level_with_the_atoms_held_eV": -0.02, "r²SCAN+rVV10's_relaxation_energy_eV": 0.07, "change_in_a_larger_supercell_eV": 0.04}]}, "(+1/0)": {"r²SCAN+rVV10's_level_as_percent_of_HSE06's_gap": 45, "G₀W₀'s_level_above_its_valence_band_eV": 0.4, "as_percent_of_its_gap": 37, "steps": [{"from_charge": 1, "to_charge": 0, "G₀W₀'s_level_with_the_atoms_held_eV": 0.57, "r²SCAN+rVV10's_relaxation_energy_eV": 0.07, "change_in_a_larger_supercell_eV": -0.1}]}}}}, "HSE06": {"method": {"name": "HSE06 supercell at one k-point, with the atoms relaxed from where r²SCAN+rVV10 left them after a search in PBEsol, and also from where the other hybrid did, and corrected for its size, with r²SCAN+rVV10's changes of energy in a larger supercell of 114 atoms at four k-points", "program": "Our DFT code, after the semilocal runs in VASP 6.6.1, with our own scripts for the search, the relaxations and the size correction", "known_error": "As it's run here, against 33 measured levels of 4d and 5d metals on a site (21 in Si or Ge), this method was 0.12 eV off on average, or 10% of the gap (32% at worst), and mostly too high, where guessing mid-gap is 26% off. Any that it didn't find in the gap (6) count as at its edge. That passed our mark. The tests of the method as it's run here weren't blind: the calculation, and our rules for which values count, were refined after results on those cases had been seen, though nothing was fitted to them."}, "values": {"host_band_gap_eV": 1.21, "stable_charges": null, "transition_levels": [{"charges": "+2/+1", "above_valence_band_eV": null, "below_conduction_band_eV": null}, {"charges": "+1/0", "above_valence_band_eV": null, "below_conduction_band_eV": null}, {"charges": "0/-1", "above_valence_band_eV": null, "below_conduction_band_eV": null}, {"charges": "-1/-2", "above_valence_band_eV": null, "below_conduction_band_eV": null}]}}, "DD-RSH-CAM": {"method": {"name": "DD-RSH-CAM supercell at one k-point, with the atoms relaxed from where r²SCAN+rVV10 left them after a search in PBEsol, and also from where the other hybrid did, and corrected for its size, with r²SCAN+rVV10's changes of energy in a larger supercell of 114 atoms at four k-points", "program": "Our DFT code, after the semilocal runs in VASP 6.6.1, with our own scripts for the search, the relaxations and the size correction", "known_error": "As it's run here, against 31 measured levels of 4d and 5d metals on a site (21 in Si or Ge), this method was 0.17 eV off on average, or 13% of the gap (32% at worst), and mostly too high, where guessing mid-gap is 25% off. Any that it didn't find in the gap (6) count as at its edge. That passed our mark. It gave no value for 2 more. The tests of the method as it's run here weren't blind: the calculation, and our rules for which values count, were refined after results on those cases had been seen, though nothing was fitted to them."}, "values": {"host_band_gap_eV": 1.14, "stable_charges": null, "transition_levels": [{"charges": "+2/+1", "above_valence_band_eV": null, "below_conduction_band_eV": null}, {"charges": "+1/0", "above_valence_band_eV": null, "below_conduction_band_eV": null}, {"charges": "0/-1", "above_valence_band_eV": null, "below_conduction_band_eV": null}, {"charges": "-1/-2", "above_valence_band_eV": null, "below_conduction_band_eV": null}]}}}, "formation_energy_from_the_elements_in_mid_gap": {"about": "The guest comes from its element at 0 K, and any atom that it replaces returns to its own, so no compound limits their chemical potentials. The Fermi level is in the middle of HSE06's gap, and each method has its own lowest charge there. The elements have r²SCAN's structures and magnetic orders in each method, but for weak moments and moves worth under 0.05 eV, and any change that r²SCAN found in a larger supercell is added in each. Unless it's noted otherwise, the r²SCAN and rev-vdW-DF2 values are VASP's, shifted by our DFT code's difference from it on single points in r²SCAN. The HSE06 value comes from the same code and supercells as its levels, with no dispersion forces. The rev-vdW-DF2 value comes from single points in VASP on r²SCAN's structures and spins, at each charge within 0.5 eV of the lowest in r²SCAN. HSE06's and rev-vdW-DF2's formation energies haven't been checked against measurements.", "r²SCAN+rVV10": {"program": "VASP, shifted towards our DFT code", "charge": 0, "energy_eV": 1.24}, "HSE06": {"no_value": "It isn't settled in this method."}, "rev-vdW-DF2": {"program": "VASP, shifted towards our DFT code", "charge": 0, "energy_eV": 1.24}, "agreement": {"on_the_sign": "they agree", "spread_eV": 0.0, "spread_as_percent_of_the_mean_size": 0}}, "explaining_quantities": {"about": "These are for the first supercell, and the charges that came out stable, except those whose energy is only an estimate. Each functional relaxes from the last one's structure, and stops once it's predicted to gain under 8 meV more (16 in r²SCAN, after its first step), so distances may be a few hundredths of an Å off its own minimum, or still the last one's. One k-point can split bonds that should be equal, by as much as 6% for a soft centre in a narrow gap, and so a splitting of that size doesn't show a real distortion. A guest's move off its site may be false too. Orbitals are Kohn–Sham ones at the supercell's one k-point, which misses the band edges, and count from that functional's own valence-band top with no correction for the cell's charge, so they aren't transition levels. The nearest atoms needn't all be bonded.", "host_band_edges_on_r²SCAN+rVV10's_structure_with_the_mean_potentials_aligned": {"r²SCAN+rVV10": {"valence_band_top_eV": 0.0, "conduction_band_bottom_eV": 0.86}, "HSE06": {"valence_band_top_eV": -0.25, "conduction_band_bottom_eV": 0.94}}, "host_static_permittivity_in_r²SCAN_principal_values": [8.9, 20.4, 20.4], "r²SCAN+rVV10": {"moments_and_shares": "within VASP's atomic spheres", "nearest_atoms_of_the_replaced_atom_Å": {"Te": [2.71, 2.71, 2.72, 2.72, 2.72, 2.72]}, "by_charge": {"+2": {"no_atom_moved_in_this_functional": true, "nearest_atoms_Å": {"Te": [2.62, 2.63, 2.69, 2.69, 2.7, 2.7]}, "guest_off_its_site_Å": 0.25, "the_cell's_moment_μB": 1, "moment_on_the_guest_μB": 0.06, "highest_filled_orbital": {"eV": -0.16, "percent_on_the_guest": 1}, "lowest_empty_orbital": {"eV": 0.07, "percent_on_the_guest": 10}}, "+1": {"is_settled": false, "no_atom_moved_in_this_functional": true, "nearest_atoms_Å": {"Te": [2.6, 2.6, 2.7, 2.7, 2.7, 2.7]}, "guest_off_its_site_Å": 0.33, "largest_move_of_a_host_atom_Å": 0.2, "the_cell's_moment_μB": 0, "highest_filled_orbital": {"eV": -0.04, "percent_on_the_guest": 6}, "lowest_empty_orbital": {"eV": 0.43, "percent_on_the_guest": 14}}, "0": {"is_settled": false, "no_atom_moved_in_this_functional": true, "nearest_atoms_Å": {"Te": [2.61, 2.61, 2.69, 2.69, 2.69, 2.69], "Mo": [3.26]}, "guest_off_its_site_Å": 0.34, "largest_move_of_a_host_atom_Å": 0.2, "the_cell's_moment_μB": 1, "moment_on_the_guest_μB": 0.12, "highest_filled_orbital": {"eV": 0.39, "percent_on_the_guest": 13}, "lowest_empty_orbital": {"eV": 0.75, "percent_on_the_guest": 14}}, "-1": {"is_settled": false, "nearest_atoms_Å": {"Te": [2.64, 2.64, 2.64, 2.64, 2.71, 2.71]}, "guest_off_its_site_Å": 0.24, "largest_move_of_a_host_atom_Å": 0.26, "the_cell's_moment_μB": 2, "highest_filled_orbital": {"eV": 0.61}, "lowest_empty_orbital": {"eV": 0.96, "percent_on_the_guest": 13}}}}, "HSE06": {"moments_and_shares": "Hirshfeld's and Voronoi's, in our DFT code", "nearest_atoms_of_the_replaced_atom_Å": {"Te": [2.7, 2.7, 2.71, 2.71, 2.71, 2.71]}, "by_charge": {"+2": {"is_settled": false, "nearest_atoms_Å": {"Te": [2.61, 2.61, 2.68, 2.68, 2.69, 2.69]}, "guest_off_its_site_Å": 0.25, "the_cell's_moment_μB": 1, "moment_on_the_guest_μB": 0.06, "highest_filled_orbital": {"eV": -0.17, "percent_on_the_guest": 1}, "lowest_empty_orbital": {"eV": 0.35, "percent_on_the_guest": 9}}, "+1": {"is_settled": false, "nearest_atoms_Å": {"Te": [2.59, 2.58, 2.69, 2.69, 2.69, 2.69]}, "guest_off_its_site_Å": 0.33, "largest_move_of_a_host_atom_Å": 0.19, "the_cell's_moment_μB": 0, "highest_filled_orbital": {"eV": -0.16, "percent_on_the_guest": 2}, "lowest_empty_orbital": {"eV": 0.74, "percent_on_the_guest": 10}}, "0": {"is_settled": false, "nearest_atoms_Å": {"Te": [2.59, 2.59, 2.66, 2.66, 2.71, 2.71], "Mo": [3.22]}, "guest_off_its_site_Å": 0.33, "the_cell's_moment_μB": 1, "moment_on_the_guest_μB": 0.08, "highest_filled_orbital": {"percent_on_the_guest": 7}, "lowest_empty_orbital": {"eV": 1.11, "percent_on_the_guest": 9}}, "-1": {"is_settled": false, "nearest_atoms_Å": {"Te": [2.61, 2.61, 2.62, 2.62, 2.7, 2.7]}, "guest_off_its_site_Å": 0.31, "largest_move_of_a_host_atom_Å": 0.28, "the_cell's_moment_μB": 2, "moment_on_the_guest_μB": 0.08, "highest_filled_orbital": {"eV": 0.43, "percent_on_the_guest": 7}, "lowest_empty_orbital": {"eV": 1.36, "percent_on_the_guest": 8}}, "-2": {"is_settled": false, "nearest_atoms_Å": {"Te": [2.61, 2.61, 2.63, 2.63, 2.67, 2.67]}, "guest_off_its_site_Å": 0.18, "largest_move_of_a_host_atom_Å": 0.28, "the_cell's_moment_μB": 1, "moment_on_the_guest_μB": -0.04, "highest_filled_orbital": {"eV": 0.77}, "lowest_empty_orbital": {"eV": 1.43, "percent_on_the_guest": 0}}}}, "DD-RSH-CAM": {"moments_and_shares": "Hirshfeld's and Voronoi's, in our DFT code", "nearest_atoms_of_the_replaced_atom_Å": {"Te": [2.7, 2.7, 2.71, 2.71, 2.71, 2.71]}, "by_charge": {"+2": {"is_settled": false, "nearest_atoms_Å": {"Te": [2.61, 2.61, 2.68, 2.68, 2.69, 2.69]}, "guest_off_its_site_Å": 0.24, "the_cell's_moment_μB": 1, "moment_on_the_guest_μB": 0.06, "highest_filled_orbital": {"percent_on_the_guest": 1}, "lowest_empty_orbital": {"eV": 0.36, "percent_on_the_guest": 9}}, "+1": {"is_settled": false, "nearest_atoms_Å": {"Te": [2.59, 2.59, 2.69, 2.69, 2.69, 2.69]}, "guest_off_its_site_Å": 0.32, "largest_move_of_a_host_atom_Å": 0.19, "the_cell's_moment_μB": 0, "highest_filled_orbital": {"percent_on_the_guest": 1}, "lowest_empty_orbital": {"eV": 0.69, "percent_on_the_guest": 10}}, "0": {"is_settled": false, "nearest_atoms_Å": {"Te": [2.6, 2.6, 2.66, 2.66, 2.71, 2.71], "Mo": [3.25]}, "guest_off_its_site_Å": 0.31, "largest_move_of_a_host_atom_Å": 0.2, "the_cell's_moment_μB": 1, "moment_on_the_guest_μB": 0.08, "highest_filled_orbital": {"eV": 0.12, "percent_on_the_guest": 7}, "lowest_empty_orbital": {"eV": 1.04, "percent_on_the_guest": 8}}, "-1": {"is_settled": false, "nearest_atoms_Å": {"Te": [2.62, 2.62, 2.62, 2.62, 2.7, 2.7]}, "guest_off_its_site_Å": 0.29, "largest_move_of_a_host_atom_Å": 0.28, "the_cell's_moment_μB": 2, "moment_on_the_guest_μB": 0.09, "highest_filled_orbital": {"eV": 0.39, "percent_on_the_guest": 6}, "lowest_empty_orbital": {"eV": 1.28, "percent_on_the_guest": 8}}, "-2": {"is_settled": false, "nearest_atoms_Å": {"Te": [2.62, 2.62, 2.63, 2.63, 2.67, 2.67]}, "guest_off_its_site_Å": 0.16, "largest_move_of_a_host_atom_Å": 0.27, "the_cell's_moment_μB": 1, "moment_on_the_guest_μB": -0.05, "highest_filled_orbital": {"eV": 0.69, "percent_on_the_guest": 11}, "lowest_empty_orbital": {"eV": 1.39, "percent_on_the_guest": 0}}}}}, "structure": {"host": {"relaxed_in": "r²SCAN+rVV10", "relaxed_by": "our DFT code", "cell": {"a": 3.542, "c": 14.181}, "sites": [["Mo", "2c", "1/3", "2/3", 0.25], ["Te", "4f", "1/3", "2/3", 0.6235]], "starting_structure": "a measured one from the Crystallography Open Database"}, "defect_in_r²SCAN+rVV10": {"supercell_vectors_Å": [[10.627, 0.0, 0.0], [5.313, 9.203, 0.0], [0.0, 0.0, 14.181]], "the_16_nearest_atoms_from_the_guest_by_charge_Å": {"+2": [["Te", 0.0, 1.89, 1.82], ["Te", 0.0, 1.89, -1.82], ["Te", -1.68, -1.27, 1.68], ["Te", -1.68, -1.27, -1.68], ["Te", 1.69, -1.28, -1.67], ["Te", 1.69, -1.28, 1.68], ["Mo", 1.76, 2.84, 0.0], ["Mo", -1.75, 2.87, 0.0], ["Mo", -3.55, -0.21, 0.0], ["Mo", 3.56, -0.23, 0.0], ["Mo", -1.74, -3.45, 0.0], ["Mo", 1.77, -3.47, 0.0], ["Te", -3.51, 1.82, 1.81], ["Te", -3.52, 1.82, -1.81], ["Te", 3.55, 1.81, -1.79], ["Te", 3.55, 1.81, 1.79]], "+1, not settled": [["Te", 0.0, 1.83, -1.85], ["Te", 0.0, 1.83, 1.85], ["Te", -1.66, -1.36, 1.64], ["Te", 1.65, -1.37, -1.64], ["Te", -1.65, -1.36, -1.65], ["Te", 1.65, -1.37, 1.64], ["Mo", 1.72, 2.77, 0.0], ["Mo", -1.72, 2.79, 0.0], ["Mo", 3.56, -0.32, 0.0], ["Mo", -3.58, -0.31, 0.0], ["Mo", -1.74, -3.57, 0.0], ["Mo", 1.73, -3.6, 0.0], ["Te", -3.51, 1.73, 1.79], ["Te", -3.51, 1.73, -1.79], ["Te", 3.52, 1.71, 1.78], ["Te", 3.52, 1.71, -1.78]], "0, not settled": [["Te", 0.0, 1.84, 1.86], ["Te", 0.0, 1.84, -1.86], ["Te", 1.66, -1.35, -1.62], ["Te", 1.66, -1.35, 1.62], ["Te", -1.67, -1.35, -1.63], ["Te", -1.67, -1.35, 1.63], ["Mo", 1.73, 2.76, 0.0], ["Mo", -1.73, 2.78, 0.0], ["Mo", 3.63, -0.37, 0.0], ["Mo", -3.64, -0.36, 0.0], ["Mo", -1.73, -3.57, 0.0], ["Mo", 1.73, -3.59, 0.0], ["Te", 3.52, 1.69, 1.77], ["Te", -3.52, 1.71, 1.77], ["Te", 3.52, 1.69, -1.77], ["Te", -3.52, 1.71, -1.77]], "-1, not settled": [["Te", 1.59, -1.19, 1.73], ["Te", -0.27, 1.97, 1.73], ["Te", 1.59, -1.19, -1.73], ["Te", -0.27, 1.97, -1.73], ["Te", -1.89, -1.06, -1.62], ["Te", -1.89, -1.06, 1.62], ["Mo", 1.53, 3.03, 0.0], ["Mo", 3.4, -0.14, 0.0], ["Mo", -2.11, 3.09, 0.0], ["Mo", 1.77, -3.31, 0.0], ["Mo", -3.88, -0.04, 0.0], ["Mo", -2.14, -3.28, 0.0], ["Te", 3.31, 1.94, -1.77], ["Te", 3.31, 1.94, 1.77], ["Te", -0.2, -4.14, -1.74], ["Te", -0.2, -4.15, 1.74]]}}}, "notes": {"on all the methods": ["Charges from +3 to −3 were calculated, in a supercell of 54 atoms whose images lie 10.6 Å apart. There, at one mean-value k-point, away from Γ, VASP relaxed 86 defect structures with PBEsol, and then, with r²SCAN+rVV10, the best at each charge that the defect held. A relaxation stops, often at its first step in the second functional, once it is predicted to gain under 4 meV more in the first or 8 meV in the second (16 after its first step), and that gain is counted. One that runs out of steps may have up to 50 meV left. The size correction (after Kumagai and Oba) uses a static permittivity of 9 to 20 by axis. That correction takes the crystal as uniform, and served for the search's comparisons of sites, structures and spins in PBEsol and r²SCAN+rVV10, and for relaxation energies. For the formation energies and levels it was then replaced, in each functional and supercell, by a like correction for a Gaussian charge in a stack of dielectric slabs, one for each layer, with 0.5 Å of vacuum between them and the same overall permittivities. That includes a dipole across the nearest gap between layers, whose size was matched to the far atoms' potentials. None of the tests against measurements used the slabs. Of the structures in PBEsol, 44 began from random distortions, at charges of +2, +1, 0, −1 and −2. Where PBEsol left other forms near the best there, the lowest few were relaxed in r²SCAN+rVV10 too. Last, five in PBEsol began from the best structure of a nearby charge. That stage found no clearly lower state that is counted. Since the first supercell's size can decide between close structures, three more of them, at charges of +2, +1 and 0, were relaxed in r²SCAN+rVV10 in a larger one too. Of those, one gave no usable energy. No clearly lower state came of that.", "Only the nearest neighbours are listed, so longer bonds may be left out.", "Every value leaves out spin–orbit coupling, which in r²SCAN+rVV10 hardly changes the host's gap.", "The host was relaxed with its symmetry kept. On a coarser k-mesh that both codes took, VASP's gap with the supercell's PAW files differs from our DFT code's in HSE06 by −0.004 eV (−0.3%), and in DD-RSH-CAM by +0.008 eV (+0.7%).", "DD-RSH-CAM's share of exact exchange comes from the electronic permittivity in r²SCAN, and wasn't made self-consistent. Fitted to the screening in the random-phase approximation on r²SCAN's bands, its inverse range is 1.32 Å⁻¹.", "The search can still miss a lower structure. In 91 settled defects of a random sample, twelve further random starting structures at each charge that they held lowered the least energy at some Fermi level by over 0.1 eV in 11, in r²SCAN's first supercell. The median of those falls was 0.4 eV (17% of the gap), and the largest 1.9 eV. Counting unstable charges too, 27 of 424 states fell by over 0.1 eV. This record's values include no such further random structures.", "To scale any error here, 0.1 eV is 8.4% of this crystal's gap in HSE06. The tests and other runs of ours that the methods' notes cite mostly used earlier builds of the programs."], "on r²SCAN+rVV10": ["Aligned by the mean electrostatic potential, HSE06's valence-band top lies 0.25 eV below r²SCAN+rVV10's, and its conduction-band bottom 0.08 eV above r²SCAN+rVV10's, whose gap is 0.86 eV with the supercell's settings. Unless it is said below, a deep level stays put while those edges move, so its depth changes by that edge's shift.", "With r²SCAN+rVV10, VASP also relaxed the states that are stable or nearly so in a larger supercell, of 114 atoms whose images lie 15.4 Å apart, and corrected them likewise. That changed their energies by +0.17 eV at +2, +0.21 eV at +1, +0.12 eV at 0, +0.08 eV at −1 and +0.05 eV at −2. In that cell they and the perfect crystal were last relaxed with four k-points in place of one, which by itself changed their energies by up to 0.03 eV. The results include those changes, while the structures and the relaxation that follows a capture are the first cell's. Any other charge takes the change of the nearest one that was repeated. Counting from the valence-band top, the first cell alone gave (+2/+1) at 0.25 eV; (+1/0) at 0.63 eV; (0/−1) at 0.94 eV. A still larger cell might move the formation energy by up to as much again, either way.", "At a charge of −1, with two unpaired electrons and 55% of the atoms' spin on two Mo, it has 6 Te at 2.64 to 2.71 Å, where Mo had 6 Te at 2.72 Å. At a charge of 0, with one unpaired electron and 61% of the atoms' spin on two Mo, it has 6 Te at 2.61 to 2.69 Å, where Mo had 6 Te at 2.72 Å, and lies 0.3 Å off the site. At a charge of +1, it has 6 Te at 2.60 to 2.70 Å, where Mo had 6 Te at 2.72 Å, and lies 0.3 Å off the site. At a charge of +2, with one unpaired electron and 68% of the atoms' spin on two Mo, it has 6 Te at 2.62 to 2.70 Å, where Mo had 6 Te at 2.72 Å.", "At a charge of −3 it or the atoms near it can rearrange, but the best such structure that was found misses being stable by 0.51 eV where it comes nearest: it has 5 Te at 2.56 to 2.73 Å and 2 Mo at 2.96 to 3.00 Å, where Mo had 6 Te at 2.72 Å (of which 1 Te is now 3.77 Å away), and lies 0.8 Å off the site.", "At a charge of +1 the defect can capture an electron from the conduction-band bottom, which frees 0.66 eV. The atoms then move, by 1.8 amu^½ Å in mass-weighted distance, and give 0.07 eV to phonons, so the emission peaks at 0.59 eV. They relax too little within the cell for the phonons' energy to be told from noise, but by a classical estimate the band is 0.14 eV wide at half its height at 300 K. As it came, that energy is 19 meV, for a Huang–Rhys factor of 3.9, which is only for information. The two states' parabolas cross 1.2 eV up, which is the classical barrier to capture without light. Any error in HSE06's gap passes into these energies. This isn't the light of a transition within Rh's own d or f shells, which wasn't calculated. With so little relaxation the barrier can't be told from noise either. In our tests of an earlier version of this method in GaN, emission peaks were 0.15 to 0.9 eV too low, or 4 to 26% of its gap.", "Each layer's mean position in its plane was held, since in a supercell one defect can make whole layers slide, as it couldn't in a large crystal. Where Rh has a partly filled d or f shell, its levels are less sure, since r²SCAN misplaces such a shell. The spin isn't settled, since in the first supercell, with two unpaired electrons the charge of +1 lies only about 0.11 eV higher than with none; and with three unpaired electrons the charge of 0 lies only about 0.14 eV higher than with one; and with no unpaired electrons the charge of −1 lies only about 0.04 eV higher than with two. That near the valence-band top, and at so high a charge, (+2/+1) may not lie in the gap at all, given the error of the correction for the cell's size.", "These numbers aren't settled, and are only for information. With the Fermi level at the valence-band top, the formation energy came out at 1.63 eV at a charge of +3.", "The chemical potentials rest on energies at 0 K in r²SCAN+rVV10, by our DFT code, of the elements, the host and any competing phases, each relaxed within its symmetry and searched for lower magnetic states in small cells. Those phases were picked from lists of known and predicted crystals by earlier calculations and learned potentials' estimates, so one may have been missed. Unmeasured cells that seem to be only the host with a little of the guest weren't counted.", "The formation energy depends only on the difference between the two chemical potentials, and other pairs may give the same."], "on HSE06": ["Our DFT code then relaxed the perfect cell and eleven of the defect's structures in HSE06, on the same lattice but without dispersion forces. The perfect cell's atoms moved by up to 0.02 Å, which gained 0.14 eV, and the defect's structures were given the same moves beforehand. The valence-band top and the gap of 1.21 eV are HSE06's by our DFT code for the crystal's own cell, whose atoms were relaxed likewise, but on a k-mesh and with its symmetry kept. That widened the gap by 0.02 eV.", "At each structure's end our DFT code searched for a lower electronic state, with the net spin free. The atoms were held in that search, so it can miss a state that is lower only once they have moved. At a charge of +3 it found a state 0.09 eV lower, with a net moment of 0.0 μB, which isn't counted, since a carrier is in a band or a wide orbital there, which gains too much by exchange with itself in so small a cell. At a charge of −3 it found a state 0.16 eV lower, with a net moment of 0.0 μB, which isn't counted, since the host's atoms take moments in it.", "At a charge of +1 the defect was also relaxed from the structure and spin that it has in DD-RSH-CAM, which gave no clearly lower state that it holds tightly.", "With r²SCAN+rVV10, VASP also relaxed the states that are stable or nearly so in a larger supercell, of 114 atoms whose images lie 15.4 Å apart, and corrected them likewise. That changed their energies by +0.17 eV at +2, +0.21 eV at +1, +0.12 eV at 0, +0.08 eV at −1 and +0.05 eV at −2. In that cell they and the perfect crystal were last relaxed with four k-points in place of one, which by itself changed their energies by up to 0.03 eV. HSE06 wasn't run in that cell, and its energies at those charges are given the same changes. Any other charge takes the change of the nearest one that was repeated.", "As the Fermi level rises through the gap, the defect's charge seems to go from +2 to +1, then 0, then −1, then −2. (+2/+1) isn't settled, and came out 0.17 eV above the valence-band top and 1.04 eV below the conduction-band bottom. (+1/0) isn't settled, and came out 0.32 eV above the valence-band top and 0.89 eV below the conduction-band bottom. (0/−1) isn't settled, and came out 0.64 eV above the valence-band top and 0.57 eV below the conduction-band bottom. (−1/−2) isn't settled, and came out 1.08 eV above the valence-band top and 0.13 eV below the conduction-band bottom.", "Counting from the valence-band top, the study from r²SCAN+rVV10's energies, in HSE06's gap of 1.19 eV on r²SCAN's structure, has (+2/+1) at 0.29 eV; (+1/0) at 0.53 eV; (0/−1) at 0.90 eV.", "At a charge of −1, with two unpaired electrons and 79% of the atoms' spin on four Mo, it has 6 Te at 2.61 to 2.70 Å, where Mo had 6 Te at 2.71 Å, and lies 0.3 Å off the site. At a charge of 0, with one unpaired electron and 83% of the atoms' spin on three Mo, it has 6 Te at 2.59 to 2.71 Å, where Mo had 6 Te at 2.71 Å, and lies 0.3 Å off the site. At a charge of −2, with one unpaired electron and 77% of the atoms' spin on five Mo, it has 6 Te at 2.61 to 2.67 Å, where Mo had 6 Te at 2.71 Å. At a charge of +1, it has 6 Te at 2.58 to 2.69 Å, where Mo had 6 Te at 2.71 Å, and lies 0.3 Å off the site. At a charge of +2, with one unpaired electron and 62% of the atoms' spin on two Mo, it has 6 Te at 2.61 to 2.69 Å, where Mo had 6 Te at 2.71 Å.", "At a charge of −3 it can rearrange, but the best such structure that was found misses being stable by 0.71 eV where it comes nearest: it has 5 Te at 2.55 to 2.71 Å and 2 Mo at 2.97 to 3.00 Å, where Mo had 6 Te at 2.71 Å (of which 1 Te is now 3.79 Å away), and lies 0.8 Å off the site.", "The defect's own relaxation in HSE06 gained 0.01 eV at +3, 0.01 eV at +2, 0.01 eV at +1, 0.05 eV at 0, 0.06 eV at −1, 0.11 eV at −2 and 0.01 eV at −3.", "The following capture's numbers are only for information, and aren't settled, since its level isn't. At a charge of −1 the defect can capture a hole from the valence-band top, which frees 0.64 eV. The atoms then move, by 4.5 amu^½ Å in mass-weighted distance, and give 0.15 eV to phonons, so the emission peaks at 0.49 eV. By the forces that set off that motion, the phonons' mean energy is 13 meV, and so the Huang–Rhys factor is 12. That makes the band 0.10 eV wide at half its height in the cold, and 0.21 eV at 300 K. The two states' parabolas cross 0.41 eV up, which is the classical barrier to capture without light. Any error in HSE06's gap passes into these energies.", "Each layer's mean position in its plane was held, since in a supercell one defect can make whole layers slide, as it couldn't in a large crystal. Where Rh has a partly filled d or f shell, its levels are less sure, since its starting structures and spins come from semilocal functionals, and a hybrid too can misplace such a shell. That near the valence-band top, and at so high a charge, (+2/+1) may not lie in the gap at all, given the error of the correction for the cell's size. That near the conduction-band bottom, and at so high a charge, (−1/−2) may not lie in the gap at all, given the error of the correction for the cell's size."], "on DD-RSH-CAM": ["Our DFT code then relaxed the perfect cell and eleven of the defect's structures in DD-RSH-CAM, on the same lattice but without dispersion forces. The perfect cell's atoms moved by up to 0.02 Å, which gained 0.09 eV, and the defect's structures were given the same moves beforehand. The valence-band top and the gap of 1.14 eV are DD-RSH-CAM's by our DFT code for the crystal's own cell, whose atoms were relaxed likewise, but on a k-mesh and with its symmetry kept. That widened the gap by 0.01 eV. DD-RSH-CAM's share of exact exchange falls from 100% at short range to 6% at long range, which is the inverse of the crystal's electronic permittivity, and is half way between at 0.4 Å. Where a band edge is made of d levels whose shell isn't full, DD-RSH-CAM's gap can be far too wide: by 1 to 3 eV in the monoxides from MnO to NiO (Liu et al., 2020, J. Phys.: Condens. Matter 32, 015502). In our tests it is 0.7 eV too wide in TiO₂, whose shell is empty, and in LiCoO₂, whose cobalt has no moment, it is 6.5 eV where HSE06 gives 4.2.", "At each structure's end our DFT code searched for a lower electronic state, with the net spin free. The atoms were held in that search, so it can miss a state that is lower only once they have moved. At a charge of +3 it found a state 0.07 eV lower, with a net moment of 0.0 μB, which isn't counted, since a carrier is in a band or a wide orbital there, which gains too much by exchange with itself in so small a cell. At a charge of +1 the state that counts is that search's, with opposed moments and no net spin, and lies 0.05 eV below the state with no net spin from which the search began, which is part of its gain on relaxing. At a charge of −3 it found a state 0.21 eV lower, with a net moment of 0.0 μB, which isn't counted, since the host's atoms take moments in it.", "At a charge of +1 the defect was also relaxed from the structure and spin that it has in HSE06, which gave no clearly lower state that it holds tightly.", "With r²SCAN+rVV10, VASP also relaxed the states that are stable or nearly so in a larger supercell, of 114 atoms whose images lie 15.4 Å apart, and corrected them likewise. That changed their energies by +0.17 eV at +2, +0.21 eV at +1, +0.12 eV at 0, +0.08 eV at −1 and +0.05 eV at −2. In that cell they and the perfect crystal were last relaxed with four k-points in place of one, which by itself changed their energies by up to 0.03 eV. DD-RSH-CAM wasn't run in that cell, and its energies at those charges are given the same changes. Any other charge takes the change of the nearest one that was repeated.", "As the Fermi level rises through the gap, the defect's charge seems to go from +2 to +1, then 0, then −1, then −2. (+2/+1) isn't settled, and came out 0.13 eV above the valence-band top and 1.01 eV below the conduction-band bottom. (+1/0) isn't settled, and came out 0.29 eV above the valence-band top and 0.85 eV below the conduction-band bottom. (0/−1) isn't settled, and came out 0.59 eV above the valence-band top and 0.55 eV below the conduction-band bottom. (−1/−2) isn't settled, and came out 1.01 eV above the valence-band top and 0.13 eV below the conduction-band bottom.", "Counting from the valence-band top, the study from r²SCAN+rVV10's energies, in HSE06's gap of 1.2 eV, has (+2/+1) at 0.29 eV; (+1/0) at 0.53 eV; (0/−1) at 0.90 eV. That puts (+2/+1) 0.90 eV, (+1/0) 0.66 eV and (0/−1) 0.29 eV below HSE06's conduction-band bottom.", "At a charge of −1, with two unpaired electrons and 75% of the atoms' spin on four Mo, it has 6 Te at 2.62 to 2.70 Å, where Mo had 6 Te at 2.71 Å, and lies 0.3 Å off the site. At a charge of 0, with one unpaired electron and 82% of the atoms' spin on three Mo, it has 6 Te at 2.60 to 2.71 Å, where Mo had 6 Te at 2.71 Å, and lies 0.3 Å off the site. At a charge of −2, with one unpaired electron and 82% of the atoms' spin on six Mo, it has 6 Te at 2.62 to 2.67 Å, where Mo had 6 Te at 2.71 Å. At a charge of +1, it has 6 Te at 2.59 to 2.69 Å, where Mo had 6 Te at 2.71 Å, and lies 0.3 Å off the site. At a charge of +2, with one unpaired electron and 59% of the atoms' spin on two Mo, it has 6 Te at 2.61 to 2.69 Å, where Mo had 6 Te at 2.71 Å.", "The defect's own relaxation in DD-RSH-CAM gained 0.00 eV at +3, 0.01 eV at +2, 0.06 eV at +1, 0.06 eV at 0, 0.06 eV at −1, 0.12 eV at −2 and 0.01 eV at −3.", "The following capture's numbers are only for information, and aren't settled, since its level isn't. At a charge of −1 the defect can capture a hole from the valence-band top, which frees 0.59 eV. The atoms then move, by 5.8 amu^½ Å in mass-weighted distance, and give 0.13 eV to phonons, so the emission peaks at 0.46 eV. By the forces that set off that motion, the phonons' mean energy is 14 meV, and so the Huang–Rhys factor is 9.1. That makes the band 0.10 eV wide at half its height in the cold, and 0.20 eV at 300 K. The two states' parabolas cross 0.40 eV up, which is the classical barrier to capture without light. Any error in DD-RSH-CAM's gap passes into these energies.", "Each layer's mean position in its plane was held, since in a supercell one defect can make whole layers slide, as it couldn't in a large crystal. Where Rh has a partly filled d or f shell, its levels are less sure, since its starting structures and spins come from semilocal functionals, and a hybrid too can misplace such a shell. That near the valence-band top, and at so high a charge, (+2/+1) may not lie in the gap at all, given the error of the correction for the cell's size. That near the conduction-band bottom, and at so high a charge, (−1/−2) may not lie in the gap at all, given the error of the correction for the cell's size."]}, "run_times": ["HSE06 single point, with a search for lower states, in our DFT code, 2 runs (54 atoms): 1,642 to 1,661 s each on 8 vCPUs (Intel Xeon).", "HSE06 relaxation, with a search for lower states, in our DFT code, 13 runs (54 atoms): 544 to 4,003 s each on 8 vCPUs (AMD EPYC, Intel Xeon).", "HSE06 band edges of the host in our DFT code, 2 runs (6 atoms): 15 to 16 s each on 16 vCPUs (AMD EPYC, Intel Xeon).", "HSE06 relaxation of the host's own cell in our DFT code (6 atoms): 12 s on 8 vCPUs (AMD EPYC).", "DD-RSH-CAM single point, with a search for lower states, in our DFT code, 2 runs (54 atoms): 1,294 to 3,143 s each on 8 vCPUs (Intel Xeon).", "DD-RSH-CAM relaxation, with a search for lower states, in our DFT code, 13 runs (54 atoms): 1,192 to 6,169 s each on 8 vCPUs (AMD EPYC, Intel Xeon).", "DD-RSH-CAM band edges of the host in our DFT code, 2 runs (6 atoms): 11 to 21 s each on 16 vCPUs (AMD EPYC).", "DD-RSH-CAM relaxation of the host's own cell in our DFT code (6 atoms): 12 s on 8 vCPUs (AMD EPYC).", "HSE06 single point of a reference in our DFT code, 2 runs (1 atoms): 16 to 25 s each on 8 vCPUs (AMD EPYC).", "r²SCAN+rVV10 single point, with a search for lower states, in our DFT code, 5 runs (54 atoms): 140 to 661 s each on 8 vCPUs (AMD EPYC, Intel Xeon).", "r²SCAN+rVV10 single point of a reference in our DFT code, 2 runs (1 atoms): 3 to 4 s each on 8 vCPUs (AMD EPYC).", "G₀W₀ of the host in our DFT code (6 atoms): 19 s on 16 vCPUs (AMD EPYC).", "G₀W₀ of a doped supercell in our DFT code (54 atoms): 84 s on 16 vCPUs (AMD EPYC)."]}